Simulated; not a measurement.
{"formula": "Na3Li2RuO6", "space_group": "C2/m", "property": "magnetic ground state among collinear orders", "method": {"name": "r²SCAN", "program": "dft", "known_error": "On oxides and halides that come out as metals without a U in our tests, it told rightly whether a magnet has a net moment or is an antiferromagnet in 25 of 44, and gave moments to 32 of 38 that have no magnetic order. Its competing phases and elements may have used any of our builds. Put on one zero, their energies agreed within 0.13 meV per atom in nine of ten, but about one magnetic run in fifty ended in another state."}, "notes": ["The moments are spins alone, and a site's is that within a sphere whose radius is about 0.4 of its atom's shortest bond. That holds only a third to three quarters of a 4d or 5d ion's spin.", "A label such as O2 counts that element's sites, in the structure's order.", "The polarisation is averaged over about 0.1 eV.", "Without a U, r²SCAN can turn an insulating oxide or halide with moments into a metal.", "r²SCAN can give a metal moments that are too large, or that the real one lacks, and can choose the wrong order."], "caution": "Some of these results are doubtful; see the notes after them.", "values": {"magnetic_order": "ferromagnetic", "kind_of_order_is_decided_in_this_method": true, "net_moment_μB_per_formula_unit": 1.0, "magnetisation_T": 0.095, "site_moments_μB": {"Ru": 0.57, "O2": 0.04}, "spin_polarisation_at_fermi_level_percent": 100, "whole_band_gap_of_the_insulating_spin_eV": 1.11, "list_of_orders": [{"order": "parallel spins", "energy_meV_per_magnetic_atom": 0}, {"order": "spins opposed in none of the Ru–Ru pairs at 5.22 Å, all at 5.48 Å and all at 6.27 Å", "energy_meV_per_magnetic_atom": 9.4}, {"order": "spins opposed in 1/3 of the Ru–Ru pairs at 5.22 Å, none at 5.48 Å and half at 6.27 Å", "energy_meV_per_magnetic_atom": 14.6}, {"order": "spins opposed in 2/3 of the Ru–Ru pairs at 5.22 Å, none at 5.48 Å and all at 6.27 Å", "energy_meV_per_magnetic_atom": 29}]}, "structure": {"cell": {"a": 5.216, "b": 9.043, "c": 5.484, "beta": 108.36}, "sites": [["Na", "2a", 0, 0, 0], ["Na", "4g", 0, 0.3224, 0], ["Li", "4h", 0, 0.1693, 0.5], ["Ru", "2d", 0, 0.5, 0.5], ["O", "4i", 0.2727, 0, 0.7058], ["O", "8j", 0.2197, 0.349, 0.7057]], "relaxed_in": "r²SCAN", "starting_structure": "a calculated one from the Alexandria database"}, "ground_state": {"method": "r²SCAN", "program": "dft", "energy_above_hull_meV_per_atom": 25}, "notes_on_the_results": {"notes": ["By their coarse meshes of k-points, the list's energies can be several meV off.", "This is the lowest state found from eight collinear starts. The list's distances and energies, per Ru, are from rougher runs with fewer k-points, on the structure relaxed from parallel spins. With the full k-points, and relaxed only where that promised a gain, the best other state lies 10.8 meV per Ru higher. The list leaves out further states, from +31 up.", "The ground state's Fermi level lies about 0.5 eV above a gap of about 0.3 eV, with 1 electron between them for every 12 atoms. It is a half-metal, with its gap in the minority spin.", "The ground state leaves out spin–orbit coupling, which is strong on Ru, and can change or remove the moments, and with them the order and any gap."]}}